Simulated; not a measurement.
{"formula": "PtAg4Au", "space_group": "P4/mmm", "property": "optical response and colour of a metal", "method": {"name": "r²SCAN", "program": "dft", "known_error": "In our tests on 21 metals, its reflectance near 633 nm missed the measured one by 4 percentage points in the median, but by 19 to 28 in copper, TiN and AuAl₂, and in an earlier test by 38 in VN."}, "notes": ["The spectrum is that of independent particles, without local fields or spin–orbit coupling. The free electrons' damping isn't calculated, but taken as 0.1 eV. The transitions between bands are smeared by 0.1 eV, and their lifetimes, which would smooth peaks and dips, are left out.", "A reflectance is a flat surface's at normal incidence, and the colour is that of its mirror reflection in daylight. They and ε are means over polarisations. The film is free-standing and has that mean ε, and the sunlight is AM1.5G. The sphere is far smaller than the wavelength, and a value for a range is a mean over photon energy.", "r²SCAN puts the filled d bands of Ag too high, so any transitions from them begin too low, in a true metal by some tenths of an eV.", "The lowest plasmon is taken as the first energy at which ε₁ rises through zero with an ε₂ under 2, or under 5 if that zero is sharp."], "values": {"unscreened_plasma_energy_of_free_electrons_eV": 7.47, "least_unscreened_plasma_energy_over_polarisations_eV": 6.63, "polarisation_of_plasmon_and_onset": "across c", "lowest_plasmon_eV": null, "interband_onset_eV": null, "reflectance_percent": {"450 nm": 57, "550 nm": 67, "633 nm": 75, "650 nm": 75}, "permittivity_at_633_nm": {"ε1": -13, "ε2": 9.5}, "interband_ε2": {"0.5 eV": 51, "0.75 eV": 33, "1 eV": 20, "1.25 eV": 13, "1.5 eV": 11, "2 eV": 8.4, "3 eV": 6.2, "5 eV": 4.4}, "plasmonic_quality_−ε1/ε2_at_633_nm": 1.4, "colour_CIELAB": {"L*": 86, "a*": 2, "b*": 10, "C*": 10}, "sunlight_absorbed_by_an_opaque_piece_percent": 24, "daylight_through_a_10_nm_film_percent": 40, "width_of_hyperbolic_range_eV": 0.0, "absorption_of_a_small_sphere_in_water_um2_per_um3": {"400 to 700 nm": 29, "700 to 1350 nm": 2.8}, "mean_interband_ε2_from_800_to_2500_nm": 23}, "structure": {"cell": {"a": 2.851, "c": 12.456}, "sites": [["Pt", "1a", 0, 0, 0], ["Ag", "2g", 0, 0, 0.3295], ["Ag", "2h", 0.5, 0.5, 0.1613], ["Au", "1d", 0.5, 0.5, 0.5]], "relaxed_in": "r²SCAN", "starting_structure": "a calculated one from the Alexandria database"}, "ground_state": {"method": "r²SCAN", "program": "dft", "energy_above_hull_meV_per_atom": 34, "magnetic_order": "none"}, "notes_on_the_results": {"notes": ["The free electrons' plasma energy is 7.47 eV (7.9 across c and 6.6 along c). The plasmon is given for light polarised across c, where the crystal conducts best. That polarisation's ε₁ first rises through zero at 6.83 eV, but with an ε₂ of 2.8 that is too damped to count as a plasmon. With such a loss a zero counts only if its width is under a fifth of its energy, and this one's width is 5.90 eV. That polarisation has no plasmon up to 24 eV.", "For light polarised across c, the ε₂ of the transitions between bands is already over 1 at 0.3 eV, the lowest energy that is looked at, so no onset is given.", "The absorption of a small sphere of it in water has no strong, clear peak between 0.5 and 5 eV, but rises to 90 μm² per μm³ by 5 eV. The sphere's plasmon needs ε₁ near −3.5 and a small ε₂.", "From 6.40 eV to 6.82 eV, ε₁ is negative for one polarisation and positive for another. But to count as hyperbolic it has to be larger in size than ε₂ in both, and no such range is 0.05 eV wide. Within that stretch it comes nearest at 6.62 eV, where ε is −0.20 + 3.0i across c and 0.20 + 3.0i along c."]}, "run_times": {"this_property": ["r²SCAN single point with independent-particle optics (6 atoms, 576 k-points, 288-point k-mesh for the optics, 95 bands, k·p interpolation between the k-points): 73 s on 4 vCPUs (Intel Xeon)."]}}